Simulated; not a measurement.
{"formula": "Ba3Rh(CN)3", "space_group": "P6_3/m", "property": "Seebeck coefficient against doping and temperature", "of": {"carriers": "electrons"}, "method": {"name": "Boltzmann equation at a constant relaxation time, on HSE06's bands with spin–orbit coupling, as our own script fitted them to its levels and r²SCAN's", "program": "The DFT code and BoltzTraP2 26.3.1", "known_error": "In our tests on 16 doped crystals with gaps under 1 eV in r²SCAN, it missed 66 measured coefficients by 20 μV/K in the median, and nine in ten by under 70. Our checks add no k-points between the lines that a note describes, so a value can occasionally be off by several times what they show, above all where many bands cross near an edge, as in a supercell."}, "notes": ["Each mass is that of one parabolic band with as many electrons and the same conductivity or Seebeck coefficient. Those are of the electrons alone, and count the undoped crystal's own among them.", "The values without an axis are for grains of all orientations side by side.", "While one sign of carrier conducts, the coefficient depends on how the relaxation time changes with energy, and not on its length. The second set of values has scattering in proportion to the density of states, which in doped crystals missed measurements by more, nearly always falling short, and sometimes had the wrong sign.", "The highest power factor is sought among the dopings of 10¹⁷ to 10²¹ per cm³ that give the coefficient the carriers' own sign, and leave the Fermi level within 0.5 eV of the gap.", "Doping only moves the Fermi level in the static crystal's bands, which is crude at 10²¹ per cm³. Phonon drag and polarons are left out, and whether the crystal can be so doped or so heated isn't calculated."], "caution": "Some of these results are doubtful; see the notes after them.", "values": {"net_doping_per_cm3": [1e+18, 1e+19, 1e+20, 1e+21], "seebeck_coefficient_microvolt_per_K": {"300 K": [-461, -267, -100, -21], "600 K": [-551, -354, -169, -46], "900 K": [-461, -404, -216, -76]}, "seebeck_coefficient_with_scattering_by_density_of_states_microvolt_per_K": {"300 K": [-416, -223, -68, 9], "600 K": [-501, -305, -123, 10], "900 K": [-511, -351, -162, -4]}, "seebeck_coefficient_by_axis_microvolt_per_K": {"a": {"300 K": [-461, -266, -100, -17], "600 K": [-549, -352, -167, -32], "900 K": [-528, -400, -210, -51]}, "c": {"300 K": [-464, -270, -103, -33], "600 K": [-557, -361, -177, -87], "900 K": [-252, -421, -242, -138]}}, "conductivity_over_relaxation_time_1e18_per_ohm_m_s": {"300 K": [0.038, 0.37, 3.6, 26], "600 K": [0.036, 0.35, 3.4, 24], "900 K": [0.046, 0.33, 3.2, 22]}, "conductivity_over_relaxation_time_by_axis_1e18_per_ohm_m_s": {"a": {"300 K": [0.046, 0.46, 4.4, 30], "600 K": [0.043, 0.43, 4.1, 27], "900 K": [0.053, 0.39, 3.8, 24]}, "c": {"300 K": [0.02, 0.2, 2.0, 18], "600 K": [0.02, 0.2, 2.0, 18], "900 K": [0.033, 0.2, 1.9, 19]}}, "undoped_seebeck_coefficient_microvolt_per_K": {"600 K": -330, "900 K": -230}, "undoped_seebeck_coefficient_with_scattering_by_density_of_states_microvolt_per_K": {"600 K": -784, "900 K": -520}, "undoped_seebeck_coefficient_by_axis_microvolt_per_K": {"a": {"600 K": -614, "900 K": -445}, "c": {"600 K": 267, "900 K": 189}}, "undoped_conductivity_over_relaxation_time_1e18_per_ohm_m_s": {"600 K": 0.00077, "900 K": 0.028}, "undoped_conductivity_over_relaxation_time_by_axis_1e18_per_ohm_m_s": {"a": {"600 K": 0.00078, "900 K": 0.028}, "c": {"600 K": 0.00075, "900 K": 0.029}}, "undoped_carriers_of_each_sign_per_cm3": {"600 K": 1.5e+16, "900 K": 6.1e+17}, "fermi_level_above_the_conduction_band_bottom_eV": {"300 K": [-0.07, -0.01, 0.09, 0.4], "600 K": [-0.2, -0.08, 0.07, 0.38], "900 K": [-0.34, -0.18, 0.03, 0.35]}, "conductivity_mass_in_electron_masses": {"300 K": [0.75, 0.75, 0.78, 1.1], "600 K": [0.79, 0.8, 0.82, 1.2], "900 K": [0.86, 0.86, 0.89, 1.3]}, "seebeck_mass_in_electron_masses": {"300 K": [0.78, 0.78, 0.78, 0.69], "600 K": [0.78, 0.78, 0.78, 0.77], "900 K": [0.79, 0.79, 0.79, 0.87]}, "highest_power_factor_over_relaxation_time_1e10_W_per_m_K2_s": {"300 K": 3.8, "600 K": 9.9, "900 K": 17}, "doping_at_that_power_factor_per_cm3": {"300 K": 5e+19, "600 K": 1e+20, "900 K": 3e+20}, "seebeck_coefficient_at_that_power_factor_microvolt_per_K": {"300 K": -138, "600 K": -142, "900 K": -149}, "gap_of_these_bands_eV": 0.97}, "structure": {"cell": {"a": 9.269, "c": 5.818}, "sites": [["Ba", "6h", 0.3755, 0.0688, 0.25], ["Rh", "2c", "1/3", "2/3", 0.25], ["C", "6h", 0.1458, 0.698, 0.25], ["N", "6h", 0.0286, 0.7244, 0.25]], "relaxed_in": "r²SCAN", "starting_structure": "a calculated one from the Materials Project"}, "ground_state": {"method": "r²SCAN", "program": "dft", "energy_above_hull_meV_per_atom": 0, "magnetic_order": "none"}, "notes_on_the_results": {"notes": ["The bands are r²SCAN's, corrected by a fit to HSE06's own levels at 34 k-points. Near the edges the fit misses a point that is left out of it by about 4 meV, on average.", "The bands have a gap of 0.97 eV, against a gap of 0.56 eV in r²SCAN with spin–orbit coupling. HSE06 was made self-consistent on a thin k-mesh, which can widen a narrow gap by about 0.05 eV.", "Within 0.3 eV of their bottom, the conduction bands have minima at Γ (one valley).", "The sums count the calculated bands' states within 1.2 eV of the band edges, with BoltzTraP2's limit on the Fermi function's argument (fd._FD_XMAX) set to 60. For the second set, our script finds the mean squared velocity at each energy in bins of 0.005 meV, on up to eight randomly shifted k-meshes.", "BoltzTraP2 interpolated the bands from 180 k-points that symmetry leaves distinct, and misses further points near the edges by about 2 meV. The crystal's lattice planes lie up to 8.0 Å apart, so each k-point near a band edge was put on a line of 16 across the zone, at right angles to those planes. As a check, the sums were repeated with lines of half as many, with other random shifts. That changes the given tables of Seebeck coefficients and conductivities by 3% or less, with a coefficient's size taken as at least 86 μV/K and at most 500.", "The undoped crystal's own electrons and holes change the coefficient by 10 μV/K or more up to 10¹⁸ per cm³ at 900 K, and the second set's often at heavier doping and lower temperature too. Those values hang on the gap, and on giving electrons and holes the same relaxation time.", "The undoped values hang on the gap, and the coefficient above all on the assumption that electrons and holes have the same relaxation time. At 600 K they hold only for a perfect crystal, since a real one's defects can outnumber so few carriers. At 300 K so few carriers cross the gap that they aren't given.", "The remaining notes are on the crystal's structure and ground state.", "At its size, the gap in r²SCAN is typically 20 to 40% too narrow, by our tests, and can be under half the real one."]}, "run_times": {"this_property": ["r²SCAN+SOC single point with band energies, 5 runs (20 atoms, 80 k-points): from 22 s (bands at 16 k-points) to 2.5 min (bands at 67 k-points) on 16 vCPUs, summing to 6.5 min.", "Gaussian-process model of a hybrid's correction to the bands, 3 runs: 1 to 2 s each on 4 vCPUs (AMD EPYC), summing to 5 s.", "HSE06+SOC single point with band energies, 3 runs (20 atoms, 12 k-points, light settings): from 1.9 min (bands at 9 k-points) to 3.6 min (bands at 12 k-points) on 32 vCPUs (AMD EPYC), summing to 7.7 min.", "BoltzTraP2, band interpolation and Boltzmann transport, 2 runs (20 atoms, 8 bands): 9 s (76 irreducible k-points) and 10 s (180 irreducible k-points) on 4 vCPUs (AMD EPYC).", "BoltzTraP2, band interpolation and search for valleys (20 atoms, 8 bands, 52 irreducible k-points): 3 s on 4 vCPUs (AMD EPYC).", "Together these used 5.9 vCPU-hours."]}}